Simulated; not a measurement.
{"formula": "SrCu(SeO4)2", "space_group": "P-1", "property": "a calculation that gave no result", "of": {"calculation": "magnetocrystalline anisotropy", "settings": {"functional": "r2SCAN", "self-consistent": false}}, "method": {"name": "magnetocrystalline anisotropy, for the crystal as relaxed in r²SCAN+U (U = 3 eV on Cu)", "program": "dft"}, "notes": ["The remaining notes are on the crystal's structure and ground state.", "In our tests on ten oxides and oxychlorides of divalent Cu, the gap in r²SCAN with a U missed measured ones by 0.4 eV on average, and was from 1.0 too narrow to 0.4 too wide.", "r²SCAN+U can choose the wrong magnetic order, or give one to a crystal that really has none.", "With a U, an order of the d orbitals can distort a crystal far more than it really does."], "caution": "The crystal's structure or ground state is in some doubt; see the notes after the results.", "structure": {"cell": {"a": 4.882, "b": 4.914, "c": 7.76, "alpha": 75.28, "beta": 71.75, "gamma": 61.65}, "sites": [["Sr", "1a", 0, 0, 0], ["Cu", "1h", 0.5, 0.5, 0.5], ["Se", "2i", 0.2258, 0.2578, 0.2659], ["O", "2i", 0.1184, 0.4473, 0.6616], ["O", "2i", 0.2023, 0.9249, 0.3144], ["O", "2i", 0.3098, 0.3318, 0.0408], ["O", "2i", 0.4706, 0.7606, 0.6707]], "relaxed_in": "r²SCAN+U (U = 3 eV on Cu)", "starting_structure": "a calculated one from the Alexandria database"}, "ground_state": {"method": "r²SCAN+U", "program": "dft", "energy_above_hull_meV_per_atom": 64, "magnetic_order": "ferromagnetic", "kind_of_order_is_decided_in_this_method": false}, "notes_on_the_results": {"notes": ["The anisotropy is not settled, since second variation couldn't be solved, and self-consistent runs alone aren't made for an order of so low a symmetry. The finest k-mesh has 75 points, with a smearing of 0.05 eV.", "The remaining notes are on the crystal's structure and ground state.", "The crystal's relaxation began in space group R-3 with 12 atoms in the primitive cell, and didn't keep that symmetry.", "The magnetic order is undecided, since the lowest states are too close to rank with confidence.", "The gap depends on the order: in r²SCAN+U and on the same k-points, another state, with opposed spins and no net moment, has a gap that is 0.13 eV wider."]}, "run_times": {"this_calculation": ["r²SCAN single point with force-theorem magnetic anisotropy, stopped by an error (12 atoms, 75 k-points, spin-polarised): 26 s on 16 vCPUs (AMD EPYC).", "r²SCAN single point (12 atoms, 75 k-points, spin-polarised): 26 s on 4 vCPUs (AMD EPYC).", "pymatgen, Ewald sums of magnetic dipoles: 1 s on 4 vCPUs (AMD EPYC).", "Together these used 8.7 vCPU-minutes."]}}